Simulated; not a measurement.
{"formula": "Rb3LiCo2F9", "space_group": "P-1", "property": "relaxed structure and formation energy", "method": {"name": "r²SCAN+U (U = 2.3 eV on Co)", "program": "dft", "known_error": "On oxides and halides with a U in our tests, it missed measured formation enthalpies by 0.03 eV per atom and volumes by 1% on average. Its competing phases and elements may have used any of our builds. Put on one zero, their energies agreed within 0.13 meV per atom in nine of ten, but about one magnetic run in fifty ended in another state."}, "notes": ["A learned potential took the relaxation's first steps, and DFT finished it. No distortion of lower symmetry was looked for, except any that an order of spins or orbitals brings, so the crystal may be unstable against one.", "The hull is built from a list of measured and predicted phases of these elements, in the same method. Most of those were relaxed by a learned potential and then loosely by DFT, which in a few left the potential's cell as it was.", "The energies of the metals with a U, and of O₂, F₂ and Cl₂, each have a shift that is fitted to measured formation enthalpies.", "In our tests on fluorides of Cr and Co, the method favoured the metal's higher valence by about 0.2 eV per metal atom, which bears on the energy above the hull.", "A label such as Rb1 counts that element's sites, in the structure's order.", "The crystal's structure is within 0.1 Å of space group C2/m.", "The formation energy is relative to bcc Rb, bcc Li, Co's fitted energy and F₂'s fitted energy.", "Our list of phases has no other structure of this formula, so none was compared.", "Its gap is called direct or indirect in the zone of the magnetic cell, which is twice as large as the crystal's primitive cell and folds its bands.", "In our tests on five chlorides and bromides, the gap in r²SCAN with a U was up to 1.5 eV too narrow. We have tested no fluoride, whose gap may be several eV too narrow.", "r²SCAN+U can choose the wrong magnetic order, or give one to a crystal that really has none.", "With a U, an order of the d orbitals can distort a crystal far more than it really does."], "caution": "Some of these results are doubtful; see the notes after them.", "values": {"formation_energy_eV_per_atom": -2.722, "energy_above_hull_meV_per_atom": 30, "band_gap_eV": 0.07, "gap_is_direct": true, "least_direct_gap_eV": 0.07, "density_g_per_cm3": 4.47, "volume_Å3_per_atom": 13.66, "magnetic_order": "antiferromagnetic", "kind_of_order_is_decided_in_this_method": true, "net_moment_μB_per_formula_unit": 0.0, "dimensions_of_bonding": 3, "is_polar": false, "nearest_neighbours_Å": {"Co–F": 1.93, "Li–F": 2.13, "Rb–F": 2.84}, "neighbours": {"Rb1": "12 F at 2.84 to 2.90 Å [RbF₁₂ cuboctahedron]", "Rb2": "12 F at 2.86 to 2.97 Å [RbF₁₂ cuboctahedron]", "Li": "6 F (2 at 2.13 and 4 at 2.14 Å) [LiF₆ octahedron]", "Co": "6 F at 1.93 to 2.07 Å [CoF₆ octahedron]", "F1, F2 and F3": "2 Co at 2.04 to 2.07 Å (180° apart) and 4 Rb at 2.89 to 2.97 Å", "F4, F5 and F6": "1 Co at 1.93 to 1.96 Å, 1 Li at 2.13 to 2.14 Å and 4 Rb at 2.84 to 2.90 Å"}, "shortest_distances_of_other_pairs_Å": {"Rb–Co": 3.45, "Rb–Li": 3.51, "Rb–Rb": 4.0}, "lowest_mixture_of_other_formulas": [{"formula": "Rb2LiCoF6", "space_group": "P-1", "share_of_atoms": 0.667, "formation_energy_eV_per_atom": -2.788, "structure_is_from": "our own calculations"}, {"formula": "RbCoF3", "space_group": "Pm-3m", "share_of_atoms": 0.333, "formation_energy_eV_per_atom": -2.68, "structure_is_by_analogy": true}], "energy_above_that_mixture_meV_per_atom": 30}, "structure": {"cell": {"a": 5.778, "b": 5.78, "c": 7.076, "alpha": 89.41, "beta": 89.84, "gamma": 60.16}, "sites": [["Rb", "1a", 0, 0, 0], ["Rb", "2i", 0.3335, 0.3317, 0.6559], ["Li", "1b", 0, 0, 0.5], ["Co", "2i", 0.3337, 0.3346, 0.1684], ["F", "1c", 0, 0.5, 0], ["F", "1d", 0.5, 0, 0], ["F", "1e", 0.5, 0.5, 0], ["F", "2i", 0.1721, 0.1736, 0.3209], ["F", "2i", 0.1723, 0.6574, 0.3225], ["F", "2i", 0.3438, 0.8269, 0.6786]], "relaxed_in": "r²SCAN+U (U = 2.3 eV on Co)", "before_relaxation": {"source": "a calculated one from the Alexandria database", "space_group": "P-3m1", "cell": {"a": 5.885, "c": 7.168}, "sites": [["Rb", "1a", 0, 0, 0], ["Rb", "2d", "1/3", "2/3", 0.3428], ["Li", "1b", 0, 0, 0.5], ["Co", "2d", "1/3", "2/3", 0.8314], ["F", "3e", 0.5, 0, 0], ["F", "6i", 0.1731, 0.8269, 0.68]]}}, "notes_on_the_results": {"notes": ["The crystal's relaxation began in space group P-3m1 with 15 atoms in the primitive cell, and didn't keep that symmetry.", "Through its 6 F, Li shares corners with 6 Co. Through its 6 F, Co shares corners with 3 Li and 3 Co (Co–F–Co 180°). That count leaves out Rb.", "Occupations of the d shells' natural orbitals, out of 1 for each spin, with U = 2.3 eV on Co: Co, majority 1.00 × 3, 0.99 × 2 and minority 1.00, 0.60, 0.15, 0.13, 0.06.", "The electrons with a U may settle in several states, and this is the lowest that a search found in this cell. The orbitals with a U have less symmetry than the starting structure, and the atoms were free to follow."]}, "run_times": {"relaxation_and_ground_state": ["The learned potential PET-OMat, first guess at the structure, which DFT may not use (15 atoms): 11 s on 4 vCPUs (AMD EPYC).", "r²SCAN+U single point, 3 runs (15 atoms, 4×4×4 k-mesh, spin-polarised): 39 s to 3.2 min each on 4 vCPUs (Intel Xeon), summing to 6.8 min.", "r²SCAN+U search for the lowest filling of the orbitals, 3 runs (spin-polarised, light settings): from 77 s (30 atoms, 8 k-points) to 5.8 min (15 atoms, 18 k-points) on 4 vCPUs (Intel Xeon), summing to 11 min.", "r²SCAN+U single point, 7 runs (15 atoms): from 16 s (144 k-points, light settings) to 62 s (4×4×4 k-mesh, spin-polarised) on 4 vCPUs (Intel Xeon), summing to 4.5 min.", "r²SCAN+U single point, 17 runs (spin-polarised, light settings): from 5 s (30 atoms, 12 k-points) to 70 s (30 atoms, 72 k-points) on 16 vCPUs, summing to 6.9 min.", "r²SCAN+U relaxation, 6 runs (spin-polarised): from 33 s (15 atoms, 243 k-points, 5 steps) to 3.9 min (30 atoms, 240 k-points, 5 steps) on 16 vCPUs (Intel Xeon), summing to 7.9 min.", "r²SCAN+U single point with band energies, 3 runs (30 atoms, 240 k-points, spin-polarised): from 40 s (bands at 15 k-points) to 4.4 min (bands at 366 k-points) on 16 vCPUs, summing to 7.1 min.", "Together these used 7.4 vCPU-hours."]}}